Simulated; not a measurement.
{"molecule": "HfCl3(SMe)", "what": "The cross section and rate for the ionisation of trichloro(methanethiolato)hafnium by electrons, with its polarisability, in the gas", "formula": "CH3Cl3HfS", "ligands": {"SMe": "methanethiolato"}, "about": "Each species is calculated as one molecule in vacuum, in its lowest form found. Molecules are chosen to fill series, and some have never been made.", "series": ["The ions of MCl3(SMe), in the gas", "The ions of Hf(SMe)X3, in the gas", "The ions of HfCl3X, in the gas", "The ions of HfCl₄₋ₙ(SMe)ₙ, in the gas"], "method": {"structure": "The lowest form found of the neutral, a singlet, from starts that the learned potential OrbMol-v2 proposed. It was relaxed in ωB97X-D3(BJ), in PySCF.", "cross_section": "The binary-encounter-Bethe (BEB) model of Kim and Rudd (Phys. Rev. A 50, 3954), a formula with no fitted constant, on the binding and kinetic energies of Hartree–Fock orbitals from PySCF 2.15.1. Those are in def2-TZVP. The level with the largest share (96%) of the orbital that ωB97X-D3(BJ)'s ion lacks is moved to ωB97M-V's vertical ionisation energy, as is any that lies above that, and the others keep Hartree–Fock's energies, which are often too deep. The rates depend strongly on those levels, so they're rougher than the peak. It's the total over all the ions that a collision gives, but leaves out excitation followed by autoionisation. Orbitals of like energies are listed together. Atoms beyond Ne have that basis uncontracted, and SBKJC core potentials, after Huo and Kim (Chem. Phys. Lett. 319, 576). Ionisation from those cores is left out.", "on_G₀W₀'s_levels": "The same sum, on ωB97X-D3(BJ)'s orbitals in that basis, with their binding energies from PySCF's G₀W₀ (density-fitted, by analytic continuation), and with no level moved. Each estimates a band of the photoelectron spectrum, without spin–orbit coupling, though beyond about 20 eV a real band often breaks up into satellites. Levels that DFT puts deeper than 40 eV only keep DFT's energies, and are marked so. A level's make-up is Löwdin's, in the free atoms' orbitals.", "dipole_and_polarisability": "ωB97M-V without its VV10 term, in PySCF, with all electrons in x2c-TZVPPall and diffuse functions. The polarisability is the electronic part alone, from the dipole in small static fields."}, "checks_against_measurements": ["On 1 measured peak cross section of a transition metal's compound, BEB on Hartree–Fock's levels is off by 0.30 Å² (2.0%), but that is too few to judge. BEB on G₀W₀'s levels is off by 9.7%.", "The rates, and the cross sections away from the peak, aren't checked.", "On 23 measured first photoelectron bands of transition metals' compounds (mostly closed shells), G₀W₀ is off by a mean of 0.25 eV (2.6%) and at most 0.7 eV, which passes the limit of 5% that was set beforehand. Their deeper levels aren't checked.", "On 16 measured polarisabilities (of hydrides, halides, three metallocenes and OsO4), ωB97M-V is off by a mean of 0.31 Å³ (3.6%), which passes the limit of 6% that was set beforehand, as do its trends. It had no case like this one, so this counts as unchecked."], "vertical_ionisation_energy_eV": {"ωB97M-V": 9.78, "PBE0-D3(BJ)": 9.65, "r²SCAN-D4": 9.56, "B2GP-PLYP-D3(BJ)": 9.76, "CCSD(T)": 9.87}, "Hartree–Fock_orbitals_[binding_eV,kinetic_eV,electrons]": [[10.5, 20.1, 2, "moved to the ionisation energy"], [11.7, 23.9, 2], [12.7, 23.5, 2], [13.1, 22.9, 4], [13.6, 22.1, 6], [14.3, 25.3, 6], [14.9, 23.9, 2], [17.2, 24.8, 4], [23.7, 22.4, 2], [28.8, 25.2, 2], [29.5, 15.8, 6], [47.1, 43.0, 6], [83.8, 33.2, 2], [307.4, 436.0, 2]], "BEB_cross_section_Å²": {"10 eV": 0.0376, "12 eV": 0.431, "15 eV": 2.21, "20 eV": 6.84, "30 eV": 12.9, "50 eV": 17.6, "70 eV": 18.5, "100 eV": 17.8, "200 eV": 13.8, "500 eV": 7.98, "1000 eV": 4.8}, "its_peak": {"eV": 70, "Å²": 18.5}, "BEB_rate_coefficient_for_Maxwellian_electrons_m³_per_s": {"kT = 2 eV": {"value": 3.5e-16, "with_the_methods'_highest_and_lowest_ionisation_energies": [3.4e-16, 3.7e-16]}, "kT = 3 eV": {"value": 3.2e-15, "with_the_methods'_highest_and_lowest_ionisation_energies": [3.2e-15, 3.4e-15]}, "kT = 5 eV": {"value": 2.3e-14, "with_the_methods'_highest_and_lowest_ionisation_energies": [2.3e-14, 2.4e-14]}, "kT = 10 eV": {"value": 1.3e-13, "with_the_methods'_highest_and_lowest_ionisation_energies": [1.3e-13, 1.3e-13]}}, "on_G₀W₀'s_levels": {"G₀W₀_levels_[binding_eV,kinetic_eV,electrons,make-up]": [[10.0, 20.9, 2, "77% S 3p"], [11.0, 24.5, 2, "67% S 3p"], [11.9, 23.9, 2, "100% Cl 3p"], [12.2, 23.1, 4, "90% Cl 3p"], [12.7, 22.4, 6, "83% Cl 3p"], [13.2, 25.9, 4, "80% Cl 3p"], [13.5, 25.0, 2, "33% Cl 3p, 27% S 3p"], [13.8, 24.0, 2, "61% Cl 3p"], [15.9, 25.0, 4, "54% C 2p, 30% H 1s"], [20.7, 23.5, 2, "43% S 3s"], [24.8, 15.9, 6, "87% Cl 3s"], [24.8, 24.8, 2, "34% C 2s, 27% S 3s"], [42.8, 43.0, 6, "98% Hf 5p", "DFT's"], [75.0, 33.6, 2, "98% Hf 5s", "DFT's"], [281.3, 435.6, 2, "99% C 1s", "DFT's"]], "BEB_cross_section_Å²": {"10 eV": 0.00369, "12 eV": 0.479, "15 eV": 3.25, "20 eV": 8.48, "30 eV": 15.2, "50 eV": 20.2, "70 eV": 20.9, "100 eV": 20.0, "200 eV": 15.4, "500 eV": 8.78, "1000 eV": 5.26}, "its_peak": {"eV": 68, "Å²": 21.0}, "BEB_rate_coefficient_for_Maxwellian_electrons_m³_per_s": {"kT = 2 eV": 4.5e-16, "kT = 3 eV": 4.2e-15, "kT = 5 eV": 2.9e-14, "kT = 10 eV": 1.5e-13}, "agreement": "Its first level, at 9.98 eV, is 2% above ωB97M-V's vertical ionisation energy. Its peak is 13% above that on Hartree–Fock's levels, and its rate at kT = 3 eV is 30% above theirs."}, "in_ωB97M-V": {"dipole_moment_D": 2.04, "mean_polarisability_Å³": 16.9}, "atoms_in_ωB97X-D3(BJ)_Å": "Hf 0.000 0.000 0.000; Cl 2.308 -0.121 0.166; Cl -0.755 2.080 0.741; Cl -0.997 -1.708 1.239; C -2.277 -0.097 -1.774; S -0.531 -0.268 -2.296; H -2.712 0.764 -2.276; H -2.813 -1.008 -2.031; H -2.418 0.061 -0.694", "run_times": ["ωB97X-D3(BJ) relaxations of a neutral species, with its vibrations, and its single points in four functionals and with spin–orbit coupling, and its ions at that structure, its Hartree–Fock orbitals and its dipole in small fields, in PySCF (9 atoms): 807 s on 8 vCPUs (AMD EPYC).", "ωB97X-D3(BJ) single points of a neutral and its cation, with the neutral's Hartree–Fock orbitals and G0W0 levels, in PySCF (9 atoms): 104 s on 8 vCPUs (Intel Xeon)."]}